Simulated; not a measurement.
{"formula": "BaVSi2O7", "space_group": "I4/m", "property": "electronic permittivity and Born charges", "method": {"name": "HSE06 perturbation theory, with the ions held, on the structure from r²SCAN+U (U = 1 eV on V), in its magnetic order", "program": "dft", "known_error": "In our tests of HSE06 on 15 magnetic insulators, beside four in which it gave no value or didn't finish, the electronic permittivity was typically 6% from the measured one, and no crystal's mean error was much over 10%, except in two compounds of Eu, whose values were 20 and 51% too high."}, "notes": ["The indices and the reflectance, at normal incidence, hold well below the gap and above the vibrations, and the polarisability is by Clausius and Mossotti's relation. A single permittivity is a mean over directions, and the single index and the reflectance follow from the mean electronic permittivity. The principal indices are listed lowest first, and the birefringence is their spread.", "Tensors have x along a and y in the plane of a and b, and a Born tensor is that of the atom at its site's listed position, with a row for each direction of the field. An element's sites are numbered in the structure's order.", "The structure's stability wasn't tested in HSE06.", "The remaining notes are on the crystal's structure and ground state.", "A real form can lie above another if it is made at high pressure or temperature. DFT can also misrank two forms, as r²SCAN puts rutile above anatase, and hcp Co above bcc.", "r²SCAN+U can choose the wrong magnetic order, or give one to a crystal that really has none.", "A U can give moments to a compound with one d electron that really has none, as it does the metal SrVO₃, and VO₂, whose ions really pair."], "values": {"electronic_permittivity": 3.04, "refractive_index": 1.74, "principal_refractive_indices": [1.737, 1.737, 1.754], "birefringence": 0.017, "reflectance_below_the_gap": 0.073, "electronic_polarisability_Å3_per_formula_unit": 13.8, "electronic_permittivity_tensor": [[3.02, 0, 0], [0, 3.02, 0], [0, 0, 3.08]], "born_charges_e": [{"site": "Ba", "mean": 2.72, "tensor": [[2.75, 0.04, 0], [-0.04, 2.75, 0], [0, 0, 2.64]]}, {"site": "V", "mean": 3.12, "tensor": [[3.19, -0.03, 0], [0.03, 3.19, 0], [0, 0, 2.97]]}, {"site": "Si", "mean": 3.64, "tensor": [[3.69, 0.1, 0], [0.2, 3.59, 0], [0, 0, 3.65]]}, {"site": "O1", "mean": -1.37, "tensor": [[-0.86, 0.01, 0], [-0.01, -0.86, 0], [0, 0, -2.38]]}, {"site": "O2", "mean": -2.05, "tensor": [[-1.31, -0.13, 0], [-0.16, -3.37, 0], [0, 0, -1.49]]}, {"site": "O3", "mean": -1.91, "tensor": [[-1.77, -0.48, 0.52], [-0.51, -2.07, 0.39], [0.47, 0.31, -1.89]]}]}, "measured": ["Measured on BaVSi2O7 (suzukiite): refractive index 1.739 (at 589 nm, single value)."], "structure": {"cell": {"a": 7.063, "c": 11.458}, "sites": [["Ba", "4d", 0, 0.5, 0.25], ["V", "4e", 0, 0, 0.1601], ["Si", "8h", 0.2586, 0.2918, 0], ["O", "4e", 0, 0, 0.3001], ["O", "8h", 0.2289, 0.5202, 0], ["O", "16i", 0.1623, 0.214, 0.1183]], "relaxed_in": "r²SCAN+U (U = 1 eV on V)", "starting_structure": "a calculated one from the Materials Project"}, "ground_state": {"method": "r²SCAN+U", "program": "dft", "energy_above_hull_meV_per_atom": 10, "magnetic_order": "antiferromagnetic"}, "notes_on_the_results": {"notes": ["The remaining notes are on the crystal's structure and ground state.", "The crystal lies 10 meV per atom above another structure of this formula, one from the Materials Project in space group Cmcm."]}, "run_times": {"this_property": ["HSE06 single point (22 atoms, 16 k-points, spin-polarised): 87 s on 16 vCPUs (AMD EPYC).", "HSE06 DFPT permittivity and Born charges with their ground state (22 atoms, 16 k-points, spin-polarised): 9.4 min on 32 vCPUs (AMD EPYC).", "Together these used 5.4 vCPU-hours."]}}